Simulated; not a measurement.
{"formula": "CsClO3", "space_group": "R3m", "property": "lattice thermal conductivity", "of": {"temperature_K": 300}, "method": {"name": "the phonons' Boltzmann equation with three-phonon, four-phonon and isotope scattering, and wave-like tunnelling between branches, on forces from r²SCAN", "program": "The DFT code, phono3py 4.13 and FourPhonon 1.3, with our own scripts for the force constants", "known_error": "In our tests near 300 K, some in PBEsol, crystals that were too anharmonic for this method or had imaginary modes came out at 0.3 to 4 times the measured value."}, "notes": ["Wavevectors q are in the reciprocal axes of the conventional cell.", "The remaining notes are on the crystal's structure and ground state.", "The gap in r²SCAN is typically 20 to 30% too narrow, by our tests."], "caution": "Some of these results are doubtful; see the notes after them.", "values": {"conductivity_W_per_m_K": null}, "structure": {"cell": {"a": 6.434, "c": 8.211}, "sites": [["Cs", "3a", 0, 0, 0], ["Cl", "3a", 0, 0, 0.4644], ["O", "9b", 0.1241, 0.8759, 0.3953]], "relaxed_in": "r²SCAN", "starting_structure": "a measured one from the Crystallography Open Database"}, "ground_state": {"method": "r²SCAN", "program": "dft", "energy_above_hull_meV_per_atom": 90, "magnetic_order": "none"}, "notes_on_the_results": {"notes": ["The conductivity isn't settled, since the calculation gives its phonons a mean width of 23.2% of their frequencies, counting none as over 100%, which is too wide for the method, whose limit is 8%. That width may be the method's error, since the crystal has stiff bonds, with phonons up to 1013 cm⁻¹, and where such bonds swing, as in a molecular ion, this method can overstate four-phonon scattering. Without four-phonon scattering, whose calculated rates are unsure once they are so high, the mean width would be 4.0%. The fitted force constants give no imaginary phonon.", "The solution itself came to 0.69 W/(m K), as a mean over directions. That and the figures below may be far off, and count as no values. In our tests, crystals that were too anharmonic mostly came out at 0.4 to 0.9 times their measured conductivities, but CuI at 4 times. The force constants were fitted to the forces in 166 randomly displaced supercells, with Born charges found by perturbation theory with r²SCAN.", "By direction, the solution came to 0.80 W/(m K) in the plane of a and b, and 0.48 along c.", "The heat capacity is 1.59 MJ/(m³ K). In displacements as large as classical thermal motion's, the cubic forces are 16% of the harmonic ones. The strongest bonds set that figure, which says little of a loosely held atom. Over all the modes, most of which carry little heat, the phonons' widths are on average 23.2% of their frequencies, and would be 4.0% without four-phonon scattering. Four-phonon collisions make 21% of the scattering of those that carry the heat.", "Half of the heat is carried by phonons below 32 cm⁻¹, and nine tenths below 64, in a spectrum that reaches 1013 and whose widest gap runs from 145 to 475. Half is carried by free paths of over 5.7 nm, in modes that hold 1.5% of the heat capacity. Half is carried by phonons that are faster than 1.6 km/s, and half by those that live longer than 3.3 ps. These medians follow whichever modes still carry the heat, so more scattering can raise them.", "By frequency, in steps of 10 cm⁻¹ from zero, the shares of the heat are 8, 18, 22, 16, 14, 8, 7, 1 and 2%, with 4% above 90. By branch, counted from the lowest at each wavevector, the first 6 carry 28, 30, 36, 2, 2 and 1%, and the other 9 together 2%.", "These are the 8 modes with the largest shares of the heat on this mesh of 2,541 wavevectors, each with its number of equivalent wavevectors, its frequency, speed and lifetime, and their joint share: branch 3 at q = (1/11, 0, 0), ×6, 17 cm⁻¹, 3.0 km/s, 12 ps, 4.1%; branch 3 at q = (1/11, 0, 1/7), ×6, 21 cm⁻¹, 2.7 km/s, 15 ps, 3.9%; branch 2 at q = (1/11, 0, 0), ×6, 8 cm⁻¹, 1.7 km/s, 30 ps, 3.4%; branch 3 at q = (0, 1/11, 1/7), ×6, 24 cm⁻¹, 2.9 km/s, 7.8 ps, 2.3%; branch 1 at q = (1/11, 0, 0), ×6, 8 cm⁻¹, 1.9 km/s, 14 ps, 1.9%; branch 2 at q = (1/11, 1/11, 1/7), ×12, 18 cm⁻¹, 2.2 km/s, 6.1 ps, 1.6%; branch 3 at q = (0, 0, 1/7), ×2, 14 cm⁻¹, 2.4 km/s, 18 ps, 1.5%; branch 3 at q = (1/11, 1/11, 1/7), ×12, 32 cm⁻¹, 2.8 km/s, 3.3 ps, 1.4%. The modes nearest Γ also stand for the longer waves that the mesh misses, so their shares, and those of the lowest frequencies, depend on the mesh. The four-phonon rates are sampled at random, so the lifetime and share of a mode that is scattered mostly that way can be far off.", "It would be 29% higher without four-phonon scattering, the same with one isotope of each element, and the same by relaxation times, which treat every collision as resisting the flow. Tunnelling between modes gives 34% of it, or 0.24 W/(m K), which is left out of the shares of the heat above. Our own correction for the longest sound waves, which phono3py's mesh samples poorly, gives 6% of the conductivity. In grains of 100 nm, whose walls scatter every phonon, it is 0.64 W/(m K), or 93% as much. That includes 0.24 W/(m K) of tunnelling, which was calculated again with the walls' scattering added to the modes' widths. Of the heat in those grains, tunnelling aside, half is carried below 33 cm⁻¹ and nine tenths below 65, and the lowest three branches carry 93%. With tunnelling, the conductivity within such a grain is 0.75 W/(m K) along a, 0.75 along b and 0.44 along c. Tunnelling isn't calculated again for the mean values without four-phonon scattering and with one isotope of each element, but is held at 0.24 W/(m K).", "By the fitted force constants, the lowest optical mode at Γ is 79 cm⁻¹, moving the atoms mostly along c, with 39% of its kinetic energy on Cs, 36% on O and 26% on Cl; and the lowest mode of the waves that double the cell, at q = (1/2, 0, 1/2), is 44 cm⁻¹, moving the atoms mostly along c, with 94% of its kinetic energy on Cs. A mode can be low because its atoms are heavy, so these shares needn't show which atom is held most loosely.", "At 300 K its phonons are strongly damped. Heat then also shifts their frequencies, which is left out, and can change the value by a third or more. The widths and the four-phonon share may be too high, and the conductivity too low, since the crystal has stiff bonds, with phonons up to 1013 cm⁻¹, and where such bonds swing, as in a molecular ion, this method can overstate four-phonon scattering.", "A separate calculation of its harmonic spectrum, by frozen waves, found no imaginary mode at its own wavevectors."]}, "run_times": {"this_property": ["Drawing of randomly displaced supercells: 1 s on 4 vCPUs (AMD EPYC).", "r²SCAN single point, 168 runs: from 6 s (20 atoms, 12 k-points) to 18 s (30 atoms, 12 k-points) on 4 vCPUs (AMD EPYC), summing to 30 min.", "r²SCAN single point, 2 runs (30 atoms, 18 k-points): 7 to 8 s each on 16 vCPUs (AMD EPYC).", "r²SCAN DFPT permittivity and Born charges with their ground state (5 atoms, 108 k-points, further k-points of its own for the field's response): 14 s on 4 vCPUs (AMD EPYC).", "phono3py and FourPhonon, phonon Boltzmann transport with three-phonon scattering and randomly sampled four-phonon processes, after a fit of force constants to given forces (5 atoms, 2,541 three-phonon q-points): 2.5 min on 16 vCPUs (AMD EPYC).", "Together these used 2.7 vCPU-hours."]}}